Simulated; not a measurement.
{"series": "Ions by the loss of EtCp from Ru(EtCp)(CO)ₙ, in the gas", "what_changes": "the number of CO ligands, n", "about": "These values are gathered from the members' own records, and the series may have further members that aren't given here. A pair of members is compared in the methods that have both. The methods disagree on it if two put it in opposite orders, each by more than any stated margin, and it's otherwise too close to tell if one is within that margin. Signs are counted likewise. A percentage is null where the mean size is within the margin. Agreement between methods doesn't show that they're right.", "quantities": [{"quantity": "the threshold at 0 K of dissociative attachment, with the electron on what is lost, in eV", "methods_and_checks": ["A threshold is the least energy that an electron has to bring for the parts at rest, with no barrier or resonance calculated, and a negative one means that the step gives out energy. Single points in PySCF, in a triple-zeta basis with diffuse functions (quadruple zeta for CCSD(T)), on ωB97X-D3(BJ) structures, with a shared spin–orbit shift and, unless the value is vertical, zero-point energy. A member may never have been made. Each ion has the lowest form that any start reached. Other isomers weren't searched for, and may lie lower. Thresholds of attachment aren't checked against measurements."], "members": [{"member": "e⁻ + Ru(EtCp) → Ru + EtCp⁻", "note": "CCSD(T) is unsure, since its triples move it by 0.62 eV for this value. One determinant may give only part of the spin–orbit lowering of the free Ru, so thresholds that produce it may be too high.", "ωB97M-V": 1.61, "PBE0-D3(BJ)": 1.43, "r²SCAN-D4": 1.51, "B2GP-PLYP-D3(BJ)": 1.71, "CCSD(T)": 1.7}, {"member": "e⁻ + Ru(EtCp)(CO) → Ru(CO) + EtCp⁻", "ωB97M-V": 1.92, "PBE0-D3(BJ)": 1.88, "r²SCAN-D4": 1.94, "B2GP-PLYP-D3(BJ)": 2.08}, {"member": "e⁻ + Ru(EtCp)(CO)2 → Ru(CO)2 + EtCp⁻", "ωB97M-V": 2.51, "PBE0-D3(BJ)": 2.45, "r²SCAN-D4": 2.45, "B2GP-PLYP-D3(BJ)": 2.49}], "agreement": {"margin": 0.05, "all methods": {"on_each_member's_sign": {"agree": 3, "disagree": 0}, "on_each_pair's_order": {"agree": 3, "disagree": 0}}, "PBE0-D3(BJ) against ωB97M-V": {"on_each_member's_sign": {"agree": 3, "disagree": 0}, "on_each_pair's_order": {"agree": 3, "disagree": 0}, "mean_difference": -0.0933, "mean_absolute_difference_as_percent_of_the_mean_size": 4.6, "mean_absolute_difference_in_changes_between_members_as_percent_of_their_mean_size": 15.6}, "r²SCAN-D4 against ωB97M-V": {"on_each_member's_sign": {"agree": 3, "disagree": 0}, "on_each_pair's_order": {"agree": 3, "disagree": 0}, "mean_difference": -0.0467, "mean_absolute_difference_as_percent_of_the_mean_size": 3.0, "mean_absolute_difference_in_changes_between_members_as_percent_of_their_mean_size": 13.3}, "B2GP-PLYP-D3(BJ) against ωB97M-V": {"on_each_member's_sign": {"agree": 3, "disagree": 0}, "on_each_pair's_order": {"agree": 3, "disagree": 0}, "mean_difference": 0.08, "mean_absolute_difference_as_percent_of_the_mean_size": 4.6, "mean_absolute_difference_in_changes_between_members_as_percent_of_their_mean_size": 20.0}}}, {"quantity": "the threshold at 0 K of dissociative ionisation, in eV", "methods_and_checks": ["A threshold is the least energy that an electron has to bring for the parts at rest, with no barrier or resonance calculated, and a negative one means that the step gives out energy. Single points in PySCF, in a triple-zeta basis with diffuse functions (quadruple zeta for CCSD(T)), on ωB97X-D3(BJ) structures, with a shared spin–orbit shift and, unless the value is vertical, zero-point energy. A member may never have been made. Each ion has the lowest form that any start reached. Other isomers weren't searched for, and may lie lower. The check that follows covers only the members that are marked as within it. On 16 measured thresholds of dissociative ionisation (of halomethanes, three hydrides and three carbonyls), ωB97M-V is off by a mean of 0.25 eV (2.1%), which passes the limit of 3% that was set beforehand, as do its trends."], "members": [{"member": "e⁻ + Ru(EtCp) → Ru⁺ + EtCp + 2 e⁻", "note": "ωB97M-V is 0.49 eV from CCSD(T) for this value, so the main value is unsure. CCSD(T) is unsure, since its triples move it by 0.89 eV for this value. Its own record has more doubts.", "ωB97M-V": 10.16, "PBE0-D3(BJ)": 10.35, "r²SCAN-D4": 10.6, "B2GP-PLYP-D3(BJ)": 10.59, "CCSD(T)": 10.64}, {"member": "e⁻ + Ru(EtCp)(CO) → Ru(CO)⁺ + EtCp + 2 e⁻", "ωB97M-V": 10.98, "PBE0-D3(BJ)": 11.08, "r²SCAN-D4": 11.31, "B2GP-PLYP-D3(BJ)": 11.5}, {"member": "e⁻ + Ru(EtCp)(CO)2 → Ru(CO)2⁺ + EtCp + 2 e⁻", "ωB97M-V": 11.38, "PBE0-D3(BJ)": 11.51, "r²SCAN-D4": 11.62, "B2GP-PLYP-D3(BJ)": 12.04}], "agreement": {"margin": 0.05, "all methods": {"on_each_member's_sign": {"agree": 3, "disagree": 0}, "on_each_pair's_order": {"agree": 3, "disagree": 0}}, "PBE0-D3(BJ) against ωB97M-V": {"on_each_member's_sign": {"agree": 3, "disagree": 0}, "on_each_pair's_order": {"agree": 3, "disagree": 0}, "mean_difference": 0.14, "mean_absolute_difference_as_percent_of_the_mean_size": 1.3, "mean_absolute_difference_in_changes_between_members_as_percent_of_their_mean_size": 7.4}, "r²SCAN-D4 against ωB97M-V": {"on_each_member's_sign": {"agree": 3, "disagree": 0}, "on_each_pair's_order": {"agree": 3, "disagree": 0}, "mean_difference": 0.337, "mean_absolute_difference_as_percent_of_the_mean_size": 3.1, "mean_absolute_difference_in_changes_between_members_as_percent_of_their_mean_size": 16.4}, "B2GP-PLYP-D3(BJ) against ωB97M-V": {"on_each_member's_sign": {"agree": 3, "disagree": 0}, "on_each_pair's_order": {"agree": 3, "disagree": 0}, "mean_difference": 0.537, "mean_absolute_difference_as_percent_of_the_mean_size": 5.0, "mean_absolute_difference_in_changes_between_members_as_percent_of_their_mean_size": 18.9}}}, {"quantity": "the threshold at 0 K of dissociative attachment, with the electron on what remains, in eV", "methods_and_checks": ["A threshold is the least energy that an electron has to bring for the parts at rest, with no barrier or resonance calculated, and a negative one means that the step gives out energy. Single points in PySCF, in a triple-zeta basis with diffuse functions (quadruple zeta for CCSD(T)), on ωB97X-D3(BJ) structures, with a shared spin–orbit shift and, unless the value is vertical, zero-point energy. A member may never have been made. Each ion has the lowest form that any start reached. Other isomers weren't searched for, and may lie lower. Thresholds of attachment aren't checked against measurements."], "members": [{"member": "e⁻ + Ru(EtCp) → Ru⁻ + EtCp", "note": "One determinant may give only part of the spin–orbit lowering of the free Ru⁻, so thresholds that produce it may be too high.", "ωB97M-V": 2.33, "PBE0-D3(BJ)": 2.27, "r²SCAN-D4": 2.25, "B2GP-PLYP-D3(BJ)": 2.58, "CCSD(T)": 2.4}, {"member": "e⁻ + Ru(EtCp)(CO) → Ru(CO)⁻ + EtCp", "note": "In the reference determinant of B2GP-PLYP-D3(BJ), Ru(CO)⁻ is a mixture of spins (⟨S²⟩ is 1.43, against 0.75 for a pure doublet), which makes B2GP-PLYP-D3(BJ) less sure.", "ωB97M-V": 2.67, "PBE0-D3(BJ)": 2.46, "r²SCAN-D4": 2.31, "B2GP-PLYP-D3(BJ)": 2.74}, {"member": "e⁻ + Ru(EtCp)(CO)2 → Ru(CO)2⁻ + EtCp", "ωB97M-V": 2.99, "PBE0-D3(BJ)": 2.69, "r²SCAN-D4": 2.53, "B2GP-PLYP-D3(BJ)": 2.84}], "agreement": {"margin": 0.05, "all methods": {"on_each_member's_sign": {"agree": 3, "disagree": 0}, "on_each_pair's_order": {"agree": 3, "disagree": 0}}, "PBE0-D3(BJ) against ωB97M-V": {"on_each_member's_sign": {"agree": 3, "disagree": 0}, "on_each_pair's_order": {"agree": 3, "disagree": 0}, "mean_difference": -0.19, "mean_absolute_difference_as_percent_of_the_mean_size": 7.1, "mean_absolute_difference_in_changes_between_members_as_percent_of_their_mean_size": 36.4}, "r²SCAN-D4 against ωB97M-V": {"on_each_member's_sign": {"agree": 3, "disagree": 0}, "on_each_pair's_order": {"agree": 3, "disagree": 0}, "mean_difference": -0.3, "mean_absolute_difference_as_percent_of_the_mean_size": 11.3, "mean_absolute_difference_in_changes_between_members_as_percent_of_their_mean_size": 57.6}, "B2GP-PLYP-D3(BJ) against ωB97M-V": {"on_each_member's_sign": {"agree": 3, "disagree": 0}, "on_each_pair's_order": {"agree": 3, "disagree": 0}, "mean_difference": 0.0567, "mean_absolute_difference_as_percent_of_the_mean_size": 5.9, "mean_absolute_difference_in_changes_between_members_as_percent_of_their_mean_size": 60.6}}}]}